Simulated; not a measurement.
{"formula": "Rb2CoTiS4", "space_group": "Fddd", "property": "refractive index and optical absorption", "method": {"name": "r²SCAN+rVV10 by independent particles, moved to HSE06's gap, without excitons, local fields, phonons or spin–orbit coupling", "program": "dft", "known_error": "We have no test on magnets, and in our tests on 54 other crystals with direct gaps over 1.2 eV, it missed the refractive index measured below the gap by 3% on average."}, "notes": ["HSE06 can open a false gap in a magnetic chalcogenide, pnictide or intermetallic compound of V, Cr, Fe, Co or Ni that is really a metal, or make a real gap far too wide: in one of our tests three times the measured one.", "The onsets share the error of HSE06's gap. In our tests on 44 magnetic insulators of 3d metals, HSE06 missed the measured gap, mostly an edge of absorption, by 0.7 eV on average, and was usually too wide.", "The remaining notes are on the crystal's structure and ground state.", "Without a U, the gap in r²SCAN+rVV10 of a compound with moments on an open d shell can be several times too narrow.", "r²SCAN+rVV10 can choose the wrong magnetic order, or give one to a crystal that really has none."], "caution": "Some of these results are doubtful; see the notes after them.", "structure": {"origin_choice": 2, "cell": {"a": 5.598, "b": 13.178, "c": 23.651}, "sites": [["Rb", "16g", 0.125, 0.125, 0.448], ["Co", "8a", 0.125, 0.125, 0.125], ["Ti", "8b", 0.125, 0.125, 0.625], ["S", "32h", 0.1275, 0.2782, 0.3223]], "relaxed_in": "r²SCAN+rVV10", "starting_structure": "a calculated one from the Alexandria database"}, "values": {"refractive_index_at_long_wavelengths": 2.07, "electronic_permittivity": 4.29, "refractive_index_at_589_nm": 2.18, "refractive_index_at_589_nm_by_polarisation": {"along a": 2.44, "along b": 2.06, "along c": 2.02}, "birefringence_at_long_wavelengths": 0.307, "birefringence_at_589_nm": 0.42, "abbe_number": 10, "onset_of_direct_absorption_at_1_per_μm_eV": 2.83, "onset_above_band_gap_eV": 0.0, "onset_of_direct_absorption_at_10_per_μm_eV": 3.06, "direct_absorption_at_589_nm_per_μm": 0, "efficiency_of_an_ideal_solar_cell_0.5_μm_thick_by_direct_absorption_percent": 6.0}, "ground_state": {"method": "r²SCAN+rVV10", "program": "dft", "energy_above_hull_meV_per_atom": 0, "magnetic_order": "antiferromagnetic"}, "notes_on_the_results": {"notes": ["Every transition is moved up by 1.51 eV, which makes the least direct gap 2.83 eV, as in HSE06. That is also its band gap.", "The transition across r²SCAN+rVV10's least direct gap is weak: its Kane energy 2|p|²/m is 0.15 eV, as a mean over polarisations (0.45 along a, 0.00 along b and 0.00 along c). That is summed over the 2 transitions within about 0.03 eV of the lowest. The first transition at that point whose mean Kane energy is 1 eV or more lies 0.23 eV higher.", "Some polarisation reaches 1 per μm at 2.83 eV, and at 3.31 eV all of them do, a spread of 0.48 eV. By axis, it is first reached at 2.83 eV along a, 3.30 eV along b and 3.31 eV along c. In between, the strongest absorption falls back to 1.3 per μm, at 2.99 eV.", "Up to 10 eV, the mean ε₂, smoothed by 0.1 eV, has 5 peaks, of which the lowest in energy and the most prominent are 1.7 at 3.1 eV, 6.4 at 5.3 eV, 4.5 at 6.1 eV and 5.2 at 7.0 eV.", "Sunlight (AM1.5G) offers 2.9 mA/cm² above the band gap of 2.83 eV, of which a film 500 nm thick on a mirror, with no reflection at its front, absorbs 2.6. With only the radiative loss of a perfect absorber with that gap, a film's efficiency would be 6.0%. That is as uncertain as the absorption near the edge.", "The shift exceeds the gap that it corrects, so the strength of the absorption near the edge is uncertain. Where that absorption is strong, the index is uncertain too, even at long wavelengths. In a magnet one shift for all transitions is crude, and those within an ion's own shell, which colour many such crystals, are missing."]}, "run_times": {"this_property": ["HSE06 single point with band energies (32 atoms, 10 k-points, bands at 7 k-points, spin-polarised): 2.0 min on 32 vCPUs (Intel Xeon).", "r²SCAN+rVV10 single point with independent-particle optics (32 atoms, 60 k-points, 30-point k-mesh for the optics, 337 bands, k·p interpolation between the k-points, spin-polarised): 4.9 min on 16 vCPUs (Intel Xeon).", "r²SCAN+rVV10 single point with independent-particle optics (32 atoms, 60 k-points, 1 k-point for the optics, 89 empty bands, spin-polarised): 1.9 min on 16 vCPUs (Intel Xeon).", "Together these used 2.9 vCPU-hours."]}}